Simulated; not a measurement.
{"formula": "HfCu4Zn4", "space_group": "I4/mmm", "property": "Bader charges", "method": {"name": "r²SCAN, with Bader's analysis of the density", "program": "our DFT code", "known_error": "In our tests on over 100 crystals, our DFT code's and VASP's mean charges of an element differed by 0.01 e in the median, and by about 0.3 e at most, in perchlorates, where our DFT code's match a calculation with all the electrons."}, "notes": ["A Bader charge is not an oxidation state: in a salt it's usually smaller, and in an alloy it also counts how the atoms share the space.", "Our own script averages the atoms' charges, and gives any maximum of the density on a bond between two like atoms of a non-metal or metalloid to those atoms.", "Electrons between the atoms, as in an electride, count as an atom's unless the density has a maximum there.", "The values leave out spin–orbit coupling."], "structure": {"cell": {"a": 8.399, "c": 3.506}, "sites": [["Hf", "2a", 0, 0, 0], ["Cu", "8h", 0.3268, 0.3268, 0], ["Zn", "8i", 0.3323, 0, 0]], "relaxed_in": "r²SCAN", "starting_structure": "a calculated one from the Alexandria database"}, "values": {"mean_charges_e": {"Hf": 1.53, "Cu": -0.39, "Zn": 0.01}, "mean_basin_volumes_Å3": {"Hf": 13.4, "Cu": 13.9, "Zn": 13.6}}, "ground_state": {"method": "r²SCAN", "program": "our DFT code", "energy_above_hull_meV_per_atom": 93, "magnetic_order": "none"}, "run_times": {"this_property": ["Our DFT code, r²SCAN single point with Bader charges (9 atoms, 1,029 k-points): 45 s on 4 vCPUs (Intel Xeon)."]}}